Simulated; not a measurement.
{"formula": "CsI2", "space_group": "I4/mmm", "property": "effective masses", "method": {"name": "r²SCAN+rVV10 without spin–orbit coupling or phonons, as the bare bands' conductivity masses, averaged over each edge's carriers at 300 K", "program": "The DFT code and BoltzTraP2 26.3.1", "known_error": "In our tests against HSE06 with spin–orbit coupling, r²SCAN's mean masses were 8% off for the electrons of 12 semiconductors and 13% off for the holes of nine, which were mostly too light."}, "notes": ["A carrier's mass is the harmonic mean over directions.", "The distance to the next band is the least at one k-point, among the states within 0.1 eV of the edge.", "Spin–orbit coupling on its heavy atoms can change the masses markedly.", "Coordinates of k are in the reciprocal axes of the conventional cell.", "The remaining notes are on the crystal's structure and ground state.", "The gap of a halide in r²SCAN+rVV10 is typically 25 to 35% too narrow, by our tests.", "With spin–orbit coupling a gap in r²SCAN+rVV10 is usually too narrow, so it needn't be nearer the real one than the gap without."], "values": {"electron_mass_mₑ": 1.1, "electron_masses_by_direction_mₑ": {"in the ab plane": 5.8, "along c": 0.4}, "electron_density_of_states_mass_mₑ": 1.8, "effective_density_of_conduction_states_at_300_K_per_cm3": 6.2e+19, "conduction_bottom_at": "zone-boundary point k = (0, 0, 1)", "distance_to_the_next_conduction_band_eV": 2.06, "hole_mass_mₑ": 0.8, "hole_masses_by_direction_mₑ": {"in the ab plane": 5.8, "along c": 0.29}, "hole_density_of_states_mass_mₑ": 4.1, "effective_density_of_valence_states_at_300_K_per_cm3": 2e+20, "valence_top_at": "near k = (0.18, 0.02, 1)", "distance_to_the_next_valence_band_eV": 0.1}, "structure": {"cell": {"a": 5.073, "c": 24.165}, "sites": [["Cs", "4e", 0, 0, 0.1429], ["I", "4e", 0, 0, 0.3048], ["I", "4e", 0, 0, 0.4401]], "relaxed_in": "r²SCAN+rVV10", "starting_structure": "a calculated one, made by putting other elements into a structure from the Materials Project or the Crystallography Open Database and relaxing it with the learned potential PET-OMat"}, "ground_state": {"method": "r²SCAN+rVV10", "program": "dft", "energy_above_hull_meV_per_atom": 38, "magnetic_order": "none"}, "run_times": {"this_property": ["r²SCAN+rVV10 single point with band energies, 2 runs (6 atoms, 49 k-points): 11 s (bands at 1 k-point) and 18 s (bands at 30 k-points) on 4 vCPUs (Intel Xeon).", "r²SCAN+rVV10 single point with band energies, 5 runs (6 atoms, 49 k-points): from 6 s (bands at 256 k-points) to 17 s (bands at 161 k-points) on 16 vCPUs, summing to 47 s.", "BoltzTraP2, band interpolation and Boltzmann transport (6 atoms, 4 bands, 673 irreducible k-points): 15 s on 4 vCPUs (Intel Xeon).", "Together these used 15 vCPU-minutes."]}}